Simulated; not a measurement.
{"formula": "CdGaSbSe", "space_group": "R3m", "property": "point defect", "of": {"defect": "Se on Sb's site"}, "method": {"name": "HSE06 supercell at one k-point, with the atoms held where r²SCAN+rVV10 left them after a search in PBEsol, and corrected for its size", "program": "VASP 6.6.1, with our DFT code for the band gap and the permittivities, and pydefect 0.10.1 for the correction"}, "notes": ["Charges from +1 to −1 were calculated, in a supercell of 48 atoms whose images lie 11.4 Å apart. There, at one mean-value k-point, away from Γ, VASP relaxed eleven defect structures with PBEsol, and then, with r²SCAN+rVV10, the best at each charge that the defect held. A relaxation stops, often at its first step in the second functional, once it is predicted to gain under 4 meV more in the first or 8 meV in the second, and that gain is counted. One that runs out of steps may have up to 50 meV left. The size correction (after Kumagai and Oba) uses a static permittivity of 12.5 to 12.9 by axis.", "Only the nearest neighbours are listed, so longer bonds may be left out.", "A shallow level's depth isn't the hybrid's own, since the model takes its mass and permittivity from the study in r²SCAN.", "The remaining notes are on the crystal's structure and ground state.", "Without spin–orbit coupling, a narrow gap in r²SCAN+rVV10 of a compound of Sb, Te, Hg or Tl can be too wide as well as too narrow.", "With spin–orbit coupling a gap in r²SCAN+rVV10 is usually too narrow, so it needn't be nearer the real one than the gap without."], "structure": {"cell": {"a": 4.305, "c": 21.238}, "sites": [["Cd", "3a", 0, 0, 0], ["Ga", "3a", 0, 0, 0.4956], ["Sb", "3a", 0, 0, 0.8692], ["Se", "3a", 0, 0, 0.3799]], "relaxed_in": "r²SCAN+rVV10", "starting_structure": "a guess, made by putting other elements into a structure that a learned potential had relaxed, and scaling its cell"}, "values": {"host_band_gap_eV": 0.97, "stable_charges": [1, 0], "transition_levels": [{"charges": "+1/0", "above_valence_band_eV": 0.97, "below_conduction_band_eV": 0.0, "kind": "shallow donor"}]}, "ground_state": {"method": "r²SCAN+rVV10", "program": "our DFT code", "energy_above_hull_meV_per_atom": 13, "magnetic_order": "none"}, "notes_on_the_results": {"notes": ["VASP then ran HSE06 on two of the defect's structures and on the perfect cell, with the atoms held. Those are the states that were stable in r²SCAN or might become so, and the hybrid hasn't tested any other charge. The valence-band top is the perfect cell's highest level, moved by r²SCAN's step from its k-point to the true top, and the gap of 1.0 eV is HSE06's by our DFT code. These values leave out spin–orbit coupling, which narrows the ground state's gap by 0.20 eV.", "As the Fermi level rises through the gap, the defect's charge goes from +1 to 0. (+1/0) is shallow: no deeper state of its electron was found, and a hydrogen-like model with a calculated band mass of 0.088 free-electron masses binds it by under 0.01 eV. No negative state was found to be stable in the gap.", "Counting from the valence-band top, the study from r²SCAN+rVV10's energies, in the same gap, has (+1/0) shallow, under 0.01 eV from the conduction-band bottom by a hydrogen-like model.", "At a charge of +1, it has 3 Ga at 2.59 Å and 1 Cd at 2.79 Å, where Sb had 3 Ga at 2.63 Å and 1 Cd at 2.78 Å.", "At a charge of −1 the extra electrons spread widely from each of the search's usual starting structures that settled in PBEsol, whose conduction band lies too low. So four distorted starting structures were relaxed again at a k-point where that band lies 0.28 eV higher. The lowest structure that kept those electrons localised was relaxed in r²SCAN+rVV10 at the usual k-point, and kept them there too."], "on_the_method": {"known_error": "This sort of defect wasn't checked systematically, but donors' levels deeper than 0.1 eV were 0.3 eV from measured ones on average, and anion vacancies' 0.5 eV."}}, "run_times": {"this_property": ["Our DFT code, r²SCAN single point, 2 runs (4 atoms): 6 s (108 k-points) and 8 s (392 k-points) on 4 vCPUs (AMD EPYC).", "Our DFT code, r²SCAN single point with band energies, 4 runs (4 atoms, 196 k-points): from 7 s (bands at 21 k-points) to 24 s (bands at 150 k-points) on 4 vCPUs (AMD EPYC), summing to 47 s.", "Our DFT code, HSE06 single point with band energies (4 atoms, 196 k-points, bands at 3 k-points): 65 s on 16 vCPUs (AMD EPYC).", "Our DFT code, r²SCAN single point with band energies (4 atoms, 196 k-points, bands at 4 k-points): 8 s on 4 vCPUs (AMD EPYC).", "Our DFT code, r²SCAN DFPT Γ-point phonons, permittivity and Born charges with their ground state (4 atoms, 392 k-points, further k-points of its own for the field's response): 49 s on 16 vCPUs (AMD EPYC).", "pydefect, finite-size charge corrections, 12 runs: 2 to 3 s each on 4 vCPUs, summing to 27 s.", "Its runs, timed or not, include those on the perfect crystal, and the semilocal search for the defect's structures."]}}